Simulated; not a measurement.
{"formula": "NbRuRhGe", "space_group": "I-4m2", "property": "relaxed structure and formation energy", "method": {"name": "r²SCAN", "program": "dft", "known_error": "On alloys and other crystals with few anions or none in our tests, it missed measured formation enthalpies by 0.05 eV per atom and volumes by 1.5% on average. Its competing phases and elements may have used any of our builds. Put on one zero, their energies agreed within 0.13 meV per atom in nine of ten, but about one magnetic run in fifty ended in another state."}, "notes": ["A learned potential took the relaxation's first steps, and DFT finished it. No distortion of lower symmetry was looked for, except any that an order of spins or orbitals brings, so the crystal may be unstable against one.", "The hull is built from a list of measured and predicted phases of these elements, in the same method. Most of those were relaxed by a learned potential and then loosely by DFT, which in a few left the potential's cell as it was.", "In our tests the cohesive energies of 22 transition metals missed by 0.4 eV per atom on average, and a compound carries its elements' errors in proportion.", "The states at the Fermi level are averaged over about 0.1 eV.", "The formation energy is relative to bcc Nb, hcp Ru, fcc Rh and diamond Ge.", "Our list of phases has no other structure of this formula, so none was compared."], "values": {"formation_energy_eV_per_atom": -0.468, "energy_above_hull_meV_per_atom": 53, "cohesive_energy_eV_per_atom": 5.98, "band_gap_eV": 0.0, "states_at_fermi_level_per_eV_per_atom": 0.28, "unenhanced_sommerfeld_coefficient_mJ_per_K2_per_mol_of_atoms": 0.66, "density_g_per_cm3": 10.42, "volume_Å3_per_atom": 14.73, "magnetic_order": "none", "dimensions_of_bonding": 3, "is_polar": false, "nearest_neighbours_Å": {"Nb–Rh": 2.72, "Nb–Ru": 2.72, "Ru–Ge": 2.72}, "neighbours": {"Nb": "4 Ru at 2.72 Å, 4 Rh at 2.72 Å and 4 Ge at 2.84 Å [cuboctahedron]", "Ru": "4 Nb at 2.72 Å, 4 Ge at 2.72 Å and 4 Rh at 2.84 Å [cuboctahedron]", "Rh": "4 Nb at 2.72 Å, 4 Ge at 2.72 Å and 4 Ru at 2.84 Å [cuboctahedron]", "Ge": "4 Ru at 2.72 Å, 4 Rh at 2.72 Å and 4 Nb at 2.84 Å [cuboctahedron]"}, "lowest_mixture_of_other_formulas": [{"formula": "NbRhGe", "space_group": "Pnma", "share_of_atoms": 0.4, "formation_energy_eV_per_atom": -0.671, "structure_is_from": "the Materials Project"}, {"formula": "Nb2Ru5Ge", "space_group": "Pbam", "share_of_atoms": 0.4, "formation_energy_eV_per_atom": -0.347, "structure_is_from": "Alexandria"}, {"formula": "RhGe", "space_group": "Pnma", "share_of_atoms": 0.133, "formation_energy_eV_per_atom": -0.558, "structure_is_from": "the Materials Project"}, {"formula": "NbRh3", "space_group": "P6_3/mmc", "share_of_atoms": 0.067, "formation_energy_eV_per_atom": -0.582, "structure_is_from": "the Materials Project"}], "energy_above_that_mixture_meV_per_atom": 53}, "structure": {"cell": {"a": 4.012, "c": 7.319}, "sites": [["Nb", "2a", 0, 0, 0], ["Ru", "2c", 0, 0.5, 0.25], ["Rh", "2d", 0, 0.5, 0.75], ["Ge", "2b", 0, 0, 0.5]], "relaxed_in": "r²SCAN", "before_relaxation": {"source": "a calculated one from the Alexandria database", "space_group": "I-4m2", "cell": {"a": 4.041, "c": 7.404}, "sites": [["Nb", "2a", 0, 0, 0], ["Ru", "2c", 0, 0.5, 0.25], ["Rh", "2d", 0, 0.5, 0.75], ["Ge", "2b", 0, 0, 0.5]]}}, "notes_on_the_results": {"notes": ["No lower state came from starting with parallel or opposed spins.", "Its electrons could fill whole bands, but these overlap the next by at least 0.86 eV."]}, "run_times": {"relaxation_and_ground_state": ["The learned potential PET-MAD, first guess at the structure, which DFT may not use (4 atoms): 12 s on 4 vCPUs (AMD EPYC).", "r²SCAN single point, 8 runs: from 4 s (4 atoms, 576 k-points, light settings) to 30 s (8 atoms, 288 k-points, spin-polarised, light settings) on 4 vCPUs, summing to 1.8 min.", "r²SCAN relaxation (4 atoms, 9×9×9 k-mesh, 5 steps): 7 s on 4 vCPUs (AMD EPYC).", "r²SCAN relaxation (4 atoms, 3,456 k-points, 4 steps): 18 s on 16 vCPUs (Intel Xeon).", "r²SCAN single point with band energies (4 atoms, 800 k-points, bands at 301 k-points): 16 s on 4 vCPUs (AMD EPYC).", "Together these used 14 vCPU-minutes."]}}